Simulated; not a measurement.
{"formula": "Ni2IrPdAl4", "space_group": "R-3m", "property": "plasma frequency and Fermi velocity", "method": {"name": "r²SCAN", "program": "The DFT code and BoltzTraP2 26.3.1", "known_error": "In our tests on 28 metals, its plasma frequencies missed the measured ones by 13% in the median and were mostly too high, most of all in the magnets Fe and FeSn, at 1.7 and 2.6 times the measured."}, "notes": ["BoltzTraP2 interpolated the bands from 213 irreducible k-points. The sums over the Fermi surface are at 300 K, without spin–orbit coupling. The plasma frequency is Drude's, unscreened. All electrons are taken to have one mean free path λ, which isn't calculated. Correlations that make electrons heavier are left out."], "structure": {"cell": {"a": 4.176, "c": 20.508}, "sites": [["Ni", "6c", 0, 0, 0.2528], ["Ir", "3a", 0, 0, 0], ["Pd", "3b", 0, 0, 0.5], ["Al", "6c", 0, 0, 0.1245], ["Al", "6c", 0, 0, 0.3745]], "relaxed_in": "r²SCAN", "starting_structure": "a calculated one from the Alexandria database"}, "values": {"plasma_frequency_eV": 5.15, "rms_fermi_velocity_1e5_m_per_s": 6.32, "resistivity_times_mean_free_path_1e-16_ohm_m2": 13.1, "lowest_plasma_frequency_eV": 4.7, "highest_plasma_frequency_eV": 5.36, "resistivity_times_mean_free_path_along_best_axis_1e-16_ohm_m2": 11.9, "resistivity_times_mean_free_path_along_worst_axis_1e-16_ohm_m2": 16.3}, "ground_state": {"method": "r²SCAN", "program": "dft", "energy_above_hull_meV_per_atom": 37, "magnetic_order": "none"}, "notes_on_the_results": {"notes": ["The plasma frequency is 5.36 eV in the ab plane and 4.70 along c, with a root mean square of 5.15. On their own k-mesh, these sums have 0.33 states per eV and atom at the Fermi level.", "The resistivity times λ is 11.9 × 10⁻¹⁶ Ω m² in the ab plane and 16.3 along c, with a harmonic mean of 13.1."]}, "run_times": {"this_property": ["r²SCAN single point with band energies, 2 runs (8 atoms, 500 k-points): 11 s (bands at 98 k-points) and 15 s (bands at 213 k-points) on 4 vCPUs (AMD EPYC).", "r²SCAN single point with band energies (8 atoms, 500 k-points, bands at 320 k-points): 9 s on 16 vCPUs (AMD EPYC).", "BoltzTraP2, band interpolation and Boltzmann transport, 2 runs (8 atoms, 5 bands): 11 s (98 irreducible k-points) and 13 s (213 irreducible k-points) on 4 vCPUs (AMD EPYC).", "Together these used 5.7 vCPU-minutes."]}}